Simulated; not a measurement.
{"material": "amorphous Al₀.₅Si₀.₅N₁.₁₇ on 4H-SiC", "family": "amorphous insulators on GaN and silicon carbide", "design": {"channel": "4H-SiC", "host": "Al", "guest": "Si", "share": 0.5, "nitrogen": 1}, "what": "one cell of amorphous Al₀.₅Si₀.₅N₁.₁₇", "formula": "Al30N70Si30", "method": "Quenched from the melt with the learned potential PET-MAD, which also gave the vibrations, and relaxed with its cell in r²SCAN (our DFT code). The gap with vibrations is from one snapshot, so its difference from the gap at rest is noisy. A gap is at Γ. It passes over one filled level for every 20 anions, and up to as many empty ones that are spread over fewer than ten atoms. The optical permittivity is from r²SCAN in VASP.", "check_against_measurements": {"summary": "Barriers for holes were compared with 18 photoemission values from three groups, mostly of simple oxides on GaN. A change of insulator within one group's values was 0.63 eV off, against 1.03 eV for predicting no change, but among the metal oxides alone it was hardly better than predicting no change. Barriers for electrons failed the same check (1.6 eV off, no better than no change), and oxynitrides, the interface's own dipole and the other properties are unchecked.", "properties": {"barrier for holes": {"bar": "missed, with an error in a change of 0.63 eV, where 0.5 was allowed and predicting no change gives 1.03", "least_change_taken_as_resolved": "0.65 eV"}}, "failed": {"barrier for electrons": "an error in a change of 1.63 eV, against a bar of 0.50 and 1.60 for predicting no change"}}, "known_limit": "Against 12 measured cases on GaN and SiC, ten of this method's conduction edges were within about 0.8 eV, as often high as low. MgO's was about 3 eV too low, and that of an oxide of Al and Ti 1.5 eV too high. So a change in the barrier for electrons between insulators was no better than predicting none.", "caveats": ["By our own rule, a cell is partly crystallised if its cations' strongest Bragg peak is over half a perfect crystal's. Glassy ones have 0.15 to 0.4 of it, and some lie between.", "The hybrid's gaps of these glasses can miss those of real films by about 2 eV either way. Silica's is 9.9 eV against a measured 8.9 (Afanas'ev and Stesmans, 2000), and MgO's barriers on GaN are 2.3 eV for holes and 0.1 for electrons, against a measured 1.2 and 2.8 (Supardan and colleagues, 2019)."], "quench_ps": 13.8, "partly_crystallised": false, "density_g_cm3": 2.871, "optical_permittivity_zz": 4.128, "gap_ev": {"r2scan": 2.538, "hse06": 3.39, "dielectric_dependent_pbe0": 4.073, "dielectric_dependent_pbe0_with_vibrations": 3.972}, "cations": {"Al": {"anions_around": 4.033, "median_bond_angstrom": 1.892}, "Si": {"anions_around": 3.967, "median_bond_angstrom": 1.742}}, "largest_force_left_ev_angstrom": 0.034, "structure_from_learned_potential": {"lattice_angstrom": [[11.539, 0.0, 0.0], [0.0, 11.539, 0.0], [0.0, 0.0, 11.539]], "sites_fractional": [["Al", 0.6334, 0.6064, 0.3726], ["Al", 0.607, 0.7103, 0.014], ["Si", 0.5184, 0.8207, 0.8247], ["N", 0.1305, 0.5179, 0.1876], ["N", 0.5126, 0.6034, 0.0795], ["Al", 0.976, 0.28, 0.3803], ["Al", 0.9911, 0.2202, 0.7931], ["Al", 0.2436, 0.509, 0.8123], ["N", 0.4924, 0.6812, 0.3531], ["N", 0.5538, 0.7182, 0.7185], ["Si", 0.8862, 0.4485, 0.5596], ["Al", 0.0761, 0.5821, 0.6777], ["Si", 0.5029, 0.3039, 0.7429], ["N", 0.6186, 0.2178, 0.79], ["N", 0.9795, 0.6171, 0.0024], ["N", 0.3748, 0.2267, 0.7695], ["N", 0.7578, 0.7121, 0.3377], ["Si", 0.2171, 0.2098, 0.398], ["Si", 0.0739, 0.0899, 0.2163], ["N", 0.751, 0.7012, 0.0684], ["Al", 0.6377, 0.4125, 0.5377], ["N", 0.0015, 0.3554, 0.5265], ["N", 0.6599, 0.2988, 0.421], ["N", 0.0062, 0.7068, 0.3512], ["N", 0.75, 0.9616, 0.7601], ["Al", 0.6726, 0.8477, 0.3622], ["Si", 0.3881, 0.6842, 0.0329], ["N", 0.1533, 0.8805, 0.9048], ["Si", 0.201, 0.6453, 0.1776], ["Si", 0.5898, 0.1868, 0.489], ["N", 0.2471, 0.9985, 0.7068], ["N", 0.444, 0.7047, 0.8953], ["N", 0.4877, 0.9677, 0.7964], ["Al", 0.1438, 0.7087, 0.4279], ["Si", 0.366, 0.333, 0.2348], ["N", 0.2896, 0.2906, 0.1233], ["Si", 0.1203, 0.3339, 0.6155], ["N", 0.2995, 0.9145, 0.3061], ["N", 0.6796, 0.1725, 0.2176], ["Al", 0.7609, 0.9109, 0.1299], ["Al", 0.9195, 0.282, 0.1089], ["N", 0.6652, 0.4979, 0.2632], ["Si", 0.8884, 0.0941, 0.0034], ["Al", 0.3763, 0.3407, 0.4982], ["N", 0.0172, 0.3921, 0.0558], ["N", 0.9539, 0.3667, 0.8167], ["N", 0.3504, 0.5757, 0.7135], ["Al", 0.745, 0.2328, 0.6916], ["Al", 0.7216, 0.9433, 0.593], ["Al", 0.3934, 0.7806, 0.2797], ["N", 0.0168, 0.8947, 0.7012], ["Al", 0.3602, 0.0596, 0.8043], ["Si", 0.2505, 0.886, 0.1576], ["Al", 0.5831, 0.7102, 0.5677], ["N", 0.2483, 0.0727, 0.4533], ["Al", 0.185, 0.4012, 0.0743], ["N", 0.9999, 0.081, 0.8933], ["N", 0.692, 0.1136, 0.5788], ["Si", 0.9864, 0.8698, 0.555], ["N", 0.6255, 0.8356, 0.9249], ["N", 0.8034, 0.9731, 0.9909], ["N", 0.8112, 0.2219, 0.002], ["N", 0.1219, 0.8613, 0.4925], ["Si", 0.5751, 0.071, 0.2489], ["N", 0.8512, 0.5198, 0.432], ["Al", 0.6231, 0.4556, 0.9292], ["N", 0.2275, 0.2727, 0.5317], ["Al", 0.3828, 0.0643, 0.3405], ["Al", 0.9104, 0.0075, 0.7448], ["N", 0.3519, 0.4953, 0.477], ["Si", 0.8368, 0.6459, 0.9553], ["Al", 0.6164, 0.0584, 0.7834], ["N", 0.9685, 0.1283, 0.1261], ["N", 0.6175, 0.5655, 0.5233], ["N", 0.8831, 0.5634, 0.2015], ["Si", 0.2429, 0.2541, 0.8379], ["N", 0.2552, 0.1223, 0.9245], ["N", 0.511, 0.2992, 0.5836], ["N", 0.8426, 0.7533, 0.8467], ["N", 0.875, 0.9699, 0.5419], ["Si", 0.3868, 0.5705, 0.3545], ["N", 0.1664, 0.64, 0.5615], ["N", 0.7592, 0.5309, 0.8954], ["N", 0.5301, 0.0862, 0.3971], ["N", 0.6422, 0.9353, 0.2353], ["N", 0.863, 0.1732, 0.41], ["Si", 0.2737, 0.5477, 0.5916], ["Al", 0.0384, 0.463, 0.9051], ["N", 0.8594, 0.335, 0.2616], ["N", 0.0659, 0.9763, 0.3049], ["Si", 0.8241, 0.7016, 0.1972], ["Si", 0.4757, 0.6013, 0.7763], ["Si", 0.7567, 0.2384, 0.3269], ["N", 0.1171, 0.6051, 0.8304], ["N", 0.7675, 0.3823, 0.637], ["N", 0.4289, 0.463, 0.2491], ["Si", 0.1784, 0.9527, 0.3968], ["Si", 0.8474, 0.1125, 0.5388], ["N", 0.8818, 0.8351, 0.1866], ["N", 0.916, 0.5505, 0.6705], ["N", 0.5942, 0.3791, 0.0639], ["N", 0.8909, 0.1569, 0.6813], ["N", 0.2093, 0.3826, 0.9077], ["Si", 0.8852, 0.6723, 0.425], ["N", 0.1374, 0.2229, 0.7247], ["Si", 0.7603, 0.8751, 0.8844], ["Si", 0.5567, 0.4848, 0.1633], ["Al", 0.8658, 0.6989, 0.6996], ["Al", 0.018, 0.8315, 0.2515], ["N", 0.5265, 0.4515, 0.8018], ["N", 0.1806, 0.4521, 0.6696], ["Si", 0.1469, 0.9124, 0.7604], ["N", 0.1392, 0.7836, 0.1512], ["N", 0.6325, 0.8478, 0.512], ["Al", 0.1208, 0.7082, 0.9577], ["N", 0.898, 0.7478, 0.5545], ["Al", 0.3188, 0.1373, 0.086], ["Al", 0.8326, 0.4531, 0.7751], ["Si", 0.1391, 0.0237, 0.959], ["Al", 0.2269, 0.1259, 0.6142], ["N", 0.273, 0.6639, 0.3109], ["N", 0.3533, 0.2577, 0.3568], ["N", 0.3771, 0.8096, 0.1189], ["N", 0.1889, 0.0253, 0.1103], ["N", 0.4393, 0.0914, 0.1835], ["Al", 0.6809, 0.2509, 0.0808], ["N", 0.1043, 0.2136, 0.3057], ["Si", 0.8092, 0.4741, 0.2894], ["N", 0.2549, 0.6233, 0.0345], ["Si", 0.999, 0.5258, 0.1229]]}, "structure_after_r2scan": {"lattice_angstrom": [[11.607, 0.192, 0.021], [0.192, 11.3, -0.309], [0.021, -0.309, 11.619]], "sites_fractional": [["Al", 0.6299, 0.6043, 0.3687], ["Al", 0.6184, 0.6903, 0.9904], ["Si", 0.5224, 0.8221, 0.8292], ["N", 0.1309, 0.5218, 0.1769], ["N", 0.5228, 0.5857, 0.0661], ["Al", 0.9761, 0.2818, 0.3843], ["Al", 0.9845, 0.2288, 0.7982], ["Al", 0.2428, 0.5203, 0.8232], ["N", 0.4879, 0.6697, 0.3414], ["N", 0.5468, 0.7198, 0.7158], ["Si", 0.884, 0.4562, 0.5639], ["Al", 0.0761, 0.5796, 0.6829], ["Si", 0.4972, 0.303, 0.7414], ["N", 0.6146, 0.2195, 0.7893], ["N", 0.9754, 0.6146, 0.0065], ["N", 0.3692, 0.2232, 0.7645], ["N", 0.753, 0.7117, 0.3395], ["Si", 0.2141, 0.2111, 0.4036], ["Si", 0.0791, 0.089, 0.2151], ["N", 0.7489, 0.7188, 0.0746], ["Al", 0.6364, 0.417, 0.5398], ["N", 0.0013, 0.3579, 0.5325], ["N", 0.6608, 0.2989, 0.4219], ["N", 0.0036, 0.7056, 0.3495], ["N", 0.7523, 0.9629, 0.7599], ["Al", 0.6667, 0.8546, 0.3608], ["Si", 0.3981, 0.6767, 0.0306], ["N", 0.1547, 0.8778, 0.9011], ["Si", 0.207, 0.6421, 0.1682], ["Si", 0.594, 0.1893, 0.49], ["N", 0.2397, 0.9915, 0.705], ["N", 0.4569, 0.7035, 0.8992], ["N", 0.487, 0.9701, 0.8046], ["Al", 0.1418, 0.6976, 0.4246], ["Si", 0.3864, 0.2935, 0.2257], ["N", 0.2844, 0.2855, 0.1255], ["Si", 0.1188, 0.3368, 0.6213], ["N", 0.3025, 0.919, 0.3008], ["N", 0.6871, 0.1678, 0.2177], ["Al", 0.7534, 0.8956, 0.122], ["Al", 0.9227, 0.2801, 0.1107], ["N", 0.668, 0.4896, 0.2586], ["Si", 0.8924, 0.0885, 0.0037], ["Al", 0.3745, 0.3392, 0.4974], ["N", 0.0173, 0.3849, 0.0548], ["N", 0.9439, 0.3809, 0.82], ["N", 0.343, 0.5873, 0.7188], ["Al", 0.7418, 0.241, 0.6964], ["Al", 0.7295, 0.9467, 0.5924], ["Al", 0.3917, 0.7747, 0.2781], ["N", 0.0147, 0.8749, 0.7005], ["Al", 0.3542, 0.056, 0.8004], ["Si", 0.2519, 0.8837, 0.1546], ["Al", 0.5936, 0.7175, 0.5722], ["N", 0.2446, 0.0711, 0.4587], ["Al", 0.1817, 0.3926, 0.076], ["N", 0.9997, 0.0796, 0.8889], ["N", 0.698, 0.1189, 0.5752], ["Si", 0.9903, 0.8654, 0.5482], ["N", 0.632, 0.8338, 0.9231], ["N", 0.8041, 0.9719, 0.9957], ["N", 0.817, 0.2207, 0.0027], ["N", 0.1254, 0.8595, 0.4863], ["Si", 0.5792, 0.0752, 0.2498], ["N", 0.8538, 0.5191, 0.4318], ["Al", 0.6031, 0.4584, 0.9387], ["N", 0.2284, 0.2757, 0.5377], ["Al", 0.3829, 0.0717, 0.348], ["Al", 0.9118, 0.0094, 0.7396], ["N", 0.3496, 0.4967, 0.4767], ["Si", 0.837, 0.6546, 0.9606], ["Al", 0.6148, 0.0588, 0.792], ["N", 0.9767, 0.1232, 0.1227], ["N", 0.6164, 0.5698, 0.5173], ["N", 0.8786, 0.5598, 0.2004], ["Si", 0.2378, 0.2573, 0.8354], ["N", 0.2492, 0.124, 0.92], ["N", 0.5097, 0.2996, 0.5839], ["N", 0.8517, 0.7563, 0.8536], ["N", 0.8849, 0.9754, 0.5474], ["Si", 0.3861, 0.5586, 0.3494], ["N", 0.1563, 0.6372, 0.5623], ["N", 0.7358, 0.5507, 0.903], ["N", 0.5326, 0.0879, 0.3958], ["N", 0.6324, 0.9314, 0.2298], ["N", 0.8673, 0.1748, 0.4138], ["Si", 0.2707, 0.5511, 0.5954], ["Al", 0.0377, 0.4695, 0.9081], ["N", 0.8639, 0.329, 0.264], ["N", 0.0721, 0.976, 0.3006], ["Si", 0.8217, 0.7038, 0.2029], ["Si", 0.4732, 0.6032, 0.7722], ["Si", 0.7617, 0.2363, 0.3282], ["N", 0.1102, 0.6148, 0.8345], ["N", 0.7645, 0.3923, 0.6399], ["N", 0.4358, 0.4394, 0.2488], ["Si", 0.18, 0.9512, 0.3945], ["Si", 0.8497, 0.1194, 0.5413], ["N", 0.8761, 0.8409, 0.2004], ["N", 0.9152, 0.562, 0.6746], ["N", 0.5892, 0.3618, 0.0586], ["N", 0.8878, 0.1632, 0.6869], ["N", 0.2049, 0.389, 0.9097], ["Si", 0.8829, 0.6729, 0.4228], ["N", 0.1312, 0.2253, 0.7262], ["Si", 0.7626, 0.8784, 0.8833], ["Si", 0.5568, 0.471, 0.1637], ["Al", 0.8966, 0.7251, 0.7049], ["Al", 0.0162, 0.83, 0.2516], ["N", 0.5186, 0.4518, 0.8015], ["N", 0.1852, 0.454, 0.677], ["Si", 0.1475, 0.8987, 0.7565], ["N", 0.1397, 0.782, 0.1426], ["N", 0.6331, 0.8555, 0.5128], ["Al", 0.1209, 0.7165, 0.9648], ["N", 0.8945, 0.7516, 0.5511], ["Al", 0.3149, 0.1353, 0.0759], ["Al", 0.8235, 0.4735, 0.7777], ["Si", 0.1379, 0.0255, 0.9541], ["Al", 0.2263, 0.1246, 0.6166], ["N", 0.271, 0.6595, 0.3062], ["N", 0.3478, 0.2488, 0.3589], ["N", 0.3798, 0.8041, 0.1203], ["N", 0.1954, 0.0226, 0.105], ["N", 0.4446, 0.1285, 0.1845], ["Al", 0.686, 0.2411, 0.0811], ["N", 0.1052, 0.2142, 0.3091], ["Si", 0.8102, 0.4719, 0.2891], ["N", 0.2653, 0.6194, 0.0254], ["Si", 0.9969, 0.5237, 0.1225]]}, "run_times": ["r²SCAN and HSE06 on the channel's crystal in our DFT code (8 atoms): 8 s on 16 vCPUs (Intel Xeon).", "melt, quench and vibrations of the glass with PET-MAD, 6 runs (130 atoms): 1,259 to 3,785 s each on 4 vCPUs (AMD EPYC, Intel Xeon).", "r²SCAN relaxation of the glass in our DFT code, 5 runs (130 atoms): 117 to 394 s each on 16 vCPUs (AMD EPYC, Intel Xeon).", "levels of the glass in our DFT code, once with HSE06 and twice with dielectric-dependent PBE0, 5 runs (130 atoms): 137 to 277 s each on 16 vCPUs (AMD EPYC, Intel Xeon).", "r²SCAN relaxation of the glass in our DFT code, with no result: 255 s on 16 vCPUs (Intel Xeon).", "melt and quench of the insulator on the channel with PET-MAD, 10 runs (306 atoms): 851 to 1,942 s each on 16 vCPUs (AMD EPYC, Intel Xeon).", "r²SCAN relaxation of the stack in our DFT code, 10 runs (402 atoms): 151 to 547 s each on 16 vCPUs (AMD EPYC, Intel Xeon)."]}